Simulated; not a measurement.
{"formula": "Rb2BaZn2Se4", "space_group": "C2/m", "property": "effective masses", "method": {"name": "r²SCAN+rVV10 without spin–orbit coupling or phonons, as the bare bands' conductivity masses, averaged over each edge's carriers at 300 K", "program": "The DFT code and BoltzTraP2 26.3.1", "known_error": "In our tests against HSE06 with spin–orbit coupling, r²SCAN's mean masses were 8% off for the electrons of 12 semiconductors and 13% off for the holes of nine, which were mostly too light."}, "notes": ["A carrier's mass is the harmonic mean over directions.", "The distance to the next band is the least at one k-point, among the states within 0.1 eV of the edge.", "Coordinates of k are in the reciprocal axes of the conventional cell.", "The remaining notes are on the crystal's structure and ground state.", "The gap in r²SCAN+rVV10 is typically 20 to 30% too narrow, by our tests."], "structure": {"cell": {"a": 16.816, "b": 4.267, "c": 8.459, "beta": 113.38}, "sites": [["Rb", "4i", 0.1251, 0, 0.5539], ["Ba", "2a", 0, 0, 0], ["Zn", "4i", 0.3271, 0, 0.033], ["Se", "4i", 0.2127, 0, 0.1562], ["Se", "4i", 0.4708, 0, 0.2518]], "relaxed_in": "r²SCAN+rVV10", "starting_structure": "a calculated one from the Alexandria database"}, "values": {"electron_mass_mₑ": 0.26, "electron_masses_by_direction_mₑ": {"along b": 0.23, "along [10−1]": 0.27, "at 21° from the normal to the ab plane": 0.31}, "electron_density_of_states_mass_mₑ": 0.26, "effective_density_of_conduction_states_at_300_K_per_cm3": 3.3e+18, "conduction_bottom_at": "Γ", "distance_to_the_next_conduction_band_eV": 0.49, "hole_mass_mₑ": 1.0, "hole_masses_by_direction_mₑ": {"along b": 0.4, "at 8° from c": 3.0, "at 8° from the normal to the bc plane": 8.3}, "hole_density_of_states_mass_mₑ": 1.9, "effective_density_of_valence_states_at_300_K_per_cm3": 6.6e+19, "valence_top_at": "zone-boundary point k = (1, 0, −0.5)", "distance_to_the_next_valence_band_eV": 0.13}, "ground_state": {"method": "r²SCAN+rVV10", "program": "dft", "energy_above_hull_meV_per_atom": 40, "magnetic_order": "none"}, "run_times": {"this_property": ["r²SCAN+rVV10 single point with band energies, 6 runs (9 atoms, 36 k-points): from 11 s (bands at 58 k-points) to 28 s (bands at 289 k-points) on 16 vCPUs (Intel Xeon), summing to 2.2 min.", "BoltzTraP2, band interpolation and Boltzmann transport (9 atoms, 3 bands, 725 irreducible k-points): 26 s on 4 vCPUs (AMD EPYC).", "Together these used 36 vCPU-minutes."]}}